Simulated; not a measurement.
{"formula": "LiTa3O8", "space_group": "C2/c", "property": "point defect", "of": {"defect": "interstitial Li"}, "method": {"name": "DD-RSH-CAM supercell at one k-point, with the atoms relaxed from where r²SCAN left them after a search in PBEsol, and corrected for its size, with r²SCAN's changes of energy in a larger supercell of 192 atoms", "program": "VASP 6.6.1, with our DFT code for the band gap and the permittivities, and pydefect 0.10.1 for the correction", "known_error": "This sort of defect wasn't checked systematically, but donors' levels deeper than 0.1 eV were 0.4 eV from measured ones on average, and anion vacancies' 0.2 eV; those tests had no larger supercell and no relaxation in the hybrid."}, "notes": ["Charges from +1 to −1 were calculated, in a supercell of 96 atoms whose images lie 10.1 Å apart. There, at one mean-value k-point, away from Γ, VASP relaxed 25 defect structures with PBEsol, and then, with r²SCAN, the best at each charge that the defect held. A relaxation stops, often at its first step in the second functional, once it is predicted to gain under 4 meV more in the first or 8 meV in the second, and that gain is counted. One that runs out of steps may have up to 50 meV left. The size correction (after Kumagai and Oba) uses a static permittivity of 24 to 30 by axis.", "Only its likeliest places were calculated, so a lower one may have been missed. Only the nearest neighbours are listed, so longer bonds may be left out.", "The remaining notes are on the crystal's structure and ground state.", "In a wide-gap oxide of Ti, V, Nb, Ta, Mo or W, the gap in r²SCAN is typically 0 to 15% below the measured edge of absorption, by our tests."], "values": {"host_band_gap_eV": 6.21, "stable_charges": [1, 0], "further_charges_may_be_stable": true, "transition_levels": [{"charges": "+1/0", "above_valence_band_eV": 5.67, "below_conduction_band_eV": 0.54}], "capture_of_a_carrier": {"charge_before": 0, "captures": "hole", "zero_phonon_line_eV": 5.67, "relaxation_energy_eV": 0.72, "mean_phonon_energy_meV": 101, "huang_rhys_factor": 7.1, "classical_barrier_to_nonradiative_capture_eV": 8.55, "emission_peak_if_radiative_eV": 4.95, "emission_width_at_300_K_eV": 0.65}}, "structure": {"cell": {"a": 9.429, "b": 11.565, "c": 5.045, "beta": 90.95}, "sites": [["Li", "4e", 0, 0.1571, 0.25], ["Ta", "4e", 0, 0.6692, 0.25], ["Ta", "8f", 0.2406, 0.0868, 0.7463], ["O", "8f", 0.1167, 0.197, 0.6048], ["O", "8f", 0.1166, 0.3219, 0.0754], ["O", "8f", 0.1325, 0.4365, 0.5817], ["O", "8f", 0.1461, 0.0491, 0.0639]], "relaxed_in": "r²SCAN", "starting_structure": "a calculated one from the Materials Project"}, "ground_state": {"method": "r²SCAN", "program": "our DFT code", "energy_above_hull_meV_per_atom": 0, "magnetic_order": "none"}, "notes_on_the_results": {"notes": ["VASP then relaxed the perfect cell and two of the defect's structures in DD-RSH-CAM, on the same lattice. The perfect cell's atoms moved by up to 0.05 Å, which gained 0.62 eV, and the defect's structures were given the same moves beforehand. The valence-band top is the perfect cell's highest level, moved by r²SCAN's step from its k-point to the true top. The gap of 6.21 eV is DD-RSH-CAM's by our DFT code on r²SCAN's structure, plus the 0.13 eV by which relaxing widened it at the cell's k-point. These values leave out spin–orbit coupling, which narrows the ground state's gap by 0.03 eV. DD-RSH-CAM's share of exact exchange falls from 100% at short range to 21% at long range, which is the inverse of the crystal's electronic permittivity, and is half way between at 0.3 Å. Where a band edge is made of d levels whose shell isn't full, DD-RSH-CAM's gap can be far too wide: by 1 to 3 eV in the monoxides from MnO to NiO (Liu et al., 2020, J. Phys.: Condens. Matter 32, 015502). In our tests it is 0.7 eV too wide in TiO₂, whose shell is empty, and in LiCoO₂, whose cobalt has no moment, it is 6.5 eV where HSE06 gives 4.2.", "With r²SCAN, VASP also relaxed the states that are stable or nearly so in a larger supercell, of 192 atoms whose images lie 13.7 Å apart, and corrected them likewise. That changed their energies by 0.00 eV at +1 and +0.05 eV at 0. DD-RSH-CAM wasn't run in that cell, and its energies at those charges are given the same changes.", "As the Fermi level rises through the gap, the defect's charge goes from +1 to 0. (+1/0) lies 5.67 eV above the valence-band top and 0.54 eV below the conduction-band bottom. No negative state was found to be stable in the gap (but no starting structure put a second electron into the first one's distortion).", "Counting from the valence-band top, the study from r²SCAN's energies, in HSE06's gap of 4.9 eV, has (+1/0) at 4.70 eV. That puts (+1/0) 0.24 eV below HSE06's conduction-band bottom. That study's energy at a charge of 0 isn't plain r²SCAN's, whose self-interaction tends to spread a carrier. The trapped electron's energy is taken from its orbital, as calculated in the same structure without that carrier. Not all of that study's levels are settled.", "At a charge of +1, it has 6 O at 1.94 to 2.22 Å. At a charge of 0, with one unpaired electron and 60% of the atoms' spin on one Ta, it has 6 O at 1.94 to 2.22 Å.", "The defect's own relaxation in DD-RSH-CAM gained 0.03 eV at +1 and 0.03 eV at 0.", "At a charge of 0 the defect can capture a hole from the valence-band top, which frees 5.67 eV. The atoms then move, by 1.1 amu^½ Å in mass-weighted distance, and give 0.72 eV to phonons, so the emission peaks at 4.95 eV. Of that relaxation, 0.30 eV is the correction for the cell's size, mostly for the ions' polarisation beyond it. The motion and its forces are only those within the cell. By the forces that set off that motion, the phonons' mean energy is 101 meV, and so the Huang–Rhys factor is 7.1. That makes the band 0.63 eV wide at half its height in the cold, and 0.65 eV at 300 K. The two states' parabolas cross 8.5 eV up, which is the classical barrier to capture without light. Any error in DD-RSH-CAM's gap passes into these energies. Stiff modes rule the phonons' mean energy, so the Huang–Rhys factor is a lower bound. This hybrid's light wasn't checked against measurement."]}, "run_times": {"this_property": ["Our DFT code, r²SCAN DFPT permittivity and Born charges with their ground state (24 atoms, 36 k-points, further k-points of its own for the field's response): 13 s on 16 vCPUs (AMD EPYC).", "Our DFT code, RPA@r²SCAN dielectric matrix at one q-point with its ground state (24 atoms, 2 k-points, 1,147 empty bands, 150 eV screening cutoff): 29 s on 16 vCPUs (AMD EPYC).", "Our DFT code, DD-RSH-CAM single point (24 atoms, 24 k-points): 81 s on 16 vCPUs (AMD EPYC).", "Our DFT code, DD-RSH-CAM's screened stand-in single point with band energies (24 atoms, 24 k-points, bands at 6 k-points): 2.4 min on 16 vCPUs (AMD EPYC).", "Our DFT code, r²SCAN single point (24 atoms, 36 k-points): 7 s on 4 vCPUs (AMD EPYC 9R45).", "Our DFT code, HSE06 single point with band energies (24 atoms, 24 k-points, bands at 6 k-points): 64 s on 16 vCPUs (AMD EPYC).", "Our DFT code, r²SCAN single point with band energies (24 atoms, 90 k-points, bands at 4 k-points): 7 s on 16 vCPUs (AMD EPYC).", "Our DFT code, r²SCAN DFPT Γ-point phonons, permittivity and Born charges with their ground state (24 atoms, 36 k-points, further k-points of its own for the field's response): 52 s on 16 vCPUs (AMD EPYC).", "pydefect, finite-size charge corrections, 36 runs: 2 to 8 s each on 4 vCPUs, summing to 92 s.", "Its runs, timed or not, include those on the perfect crystal, and the semilocal search for the defect's structures."]}}